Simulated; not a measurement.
{"formula": "Nb3ZnC", "space_group": "Cmcm", "property": "Bader charges", "method": {"name": "r²SCAN, with Bader's analysis of the density", "program": "our DFT code", "known_error": "In our tests on over 100 crystals, our DFT code's and VASP's mean charges of an element differed by 0.01 e in the median, and by about 0.3 e at most, in perchlorates, where our DFT code's match a calculation with all the electrons."}, "notes": ["A Bader charge is not an oxidation state: in a salt it's usually smaller, and in an alloy it also counts how the atoms share the space.", "Our own script averages the atoms' charges, and gives any maximum of the density on a bond between two like atoms of a non-metal or metalloid to those atoms.", "Electrons between the atoms, as in an electride, count as an atom's unless the density has a maximum there."], "structure": {"cell": {"a": 3.242, "b": 10.77, "c": 8.491}, "sites": [["Nb", "4c", 0, 0.0502, 0.25], ["Nb", "8f", 0, 0.3693, 0.0483], ["Zn", "4c", 0, 0.7461, 0.25], ["C", "4a", 0, 0, 0]], "relaxed_in": "r²SCAN", "starting_structure": "a calculated one, made by putting other elements into a structure from the Materials Project or the Crystallography Open Database and relaxing it with the learned potential PET-OMat"}, "values": {"mean_charges_e": {"Nb": 1.0, "Zn": -1.07, "C": -1.95}, "mean_basin_volumes_Å3": {"Nb": 15.2, "Zn": 17.2, "C": 11.4}}, "ground_state": {"method": "r²SCAN", "program": "our DFT code", "energy_above_hull_meV_per_atom": 31, "magnetic_order": "none"}, "run_times": {"this_property": ["Our DFT code, r²SCAN single point with Bader charges (10 atoms, 600 k-points): 41 s on 4 vCPUs (AMD EPYC)."]}}